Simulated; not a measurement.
{"formula": "Ti2CTe2", "space_group": "P-3m1", "property": "orbital make-up of the electronic states", "method": {"name": "r²SCAN+rVV10, with Löwdin's projections of the states", "program": "our DFT code", "known_error": "In our tests on 61 crystals, our DFT code and VASP agreed within 0.05 eV on a centre and 1 point on a share nine times in ten, but another choice of orbitals often changes a share by 10 to 60% of itself, and typically moves a centre by 0.1 eV, or by 0.3 for an early metal's d and 0.7 for a metal's p."}, "notes": ["Our DFT code projects the states on free atoms' orbitals, made orthogonal by Löwdin's method, and our own script averages over energy, so counts and shares are approximate.", "A shell's centre is the mean energy of the middle 80% of its filled states, over all its element's atoms, and its marks are the means around their 10% and 90% points. Its count includes its share of the bonds, so a formally empty shell has one too.", "Energies are from the Fermi level, and states are counted down to −17 eV. A shell may have gaps between its marks, so its centre is a mean and needn't be a level. Weight in a distant band can pull a mark far out, and the centre too.", "Densities of states are of both spins, and are converged to about 5%, except beside narrow peaks and in dips. Those at the Fermi level are averaged over about 0.1 eV, so beside a steep edge they take in its tail.", "The rest of the states lies in shells that aren't named, such as most elements' outer s, or in no orbital, as between the atoms. Most metals' empty p shells aren't projected on, so their neighbours' counts and shares take in part of that weight.", "These states are calculated without spin–orbit coupling, which would split Te 5p."], "structure": {"cell": {"a": 3.31, "c": 9.965}, "sites": [["Ti", "2d", "1/3", "2/3", 0.1098], ["C", "1a", 0, 0, 0], ["Te", "2d", "1/3", "2/3", 0.6834]], "relaxed_in": "r²SCAN+rVV10", "starting_structure": "a calculated one from the Alexandria database"}, "values": {"filled_shells": {"Ti 3d": {"electrons_per_atom": 2.8, "centre_eV": -2.53, "lower_mark_eV": null, "upper_mark_eV": -0.3}, "C 2p": {"electrons_per_atom": 3.4, "centre_eV": -3.35, "lower_mark_eV": -4.8, "upper_mark_eV": -2.2}, "Te 5s": {"electrons_per_atom": 1.9, "centre_eV": -11.47, "lower_mark_eV": -13.2, "upper_mark_eV": -6.8}, "Te 5p": {"electrons_per_atom": 4.2, "centre_eV": -3.26, "lower_mark_eV": -6.1, "upper_mark_eV": -0.9}}, "states_at_the_fermi_level_per_eV_per_atom": 0.84, "mean_states_per_eV_per_atom_in_ranges_from_the_fermi_level": {"−1.5 to 0 eV": 0.43, "−0.3 to 0 eV": 0.69, "0 to 0.3 eV": 0.7, "0 to 1.5 eV": 0.46}, "shares_at_the_fermi_level_percent": {"Ti 3d": 55, "Te 5p": 36, "C 2p": 6, "the rest": 3}, "states_at_the_fermi_level_per_eV_per_atom_of_its_element": {"Ti 3d": 1.16, "C 2p": 0.23, "Te 5s": 0.009, "Te 5p": 0.76}}, "ground_state": {"method": "r²SCAN+rVV10", "program": "our DFT code", "energy_above_hull_meV_per_atom": 133, "magnetic_order": "none"}, "notes_on_the_results": {"notes": ["Part of Ti 3d lies far down, among the s bands, which pull its lower mark down to −7.0 eV, so that isn't given as a value.", "Within 1.5 eV of the Fermi level the density of states, per eV and atom and averaged over about 0.1 eV, is highest (0.89) at −0.05 eV. It stays above half of that from −0.23 to +0.33 eV. Within 1.5 eV of the Fermi level it is lowest (0.26) at +0.75 eV."]}, "run_times": {"this_property": ["Our DFT code, r²SCAN+rVV10 single point with density of states (5 atoms, 576 k-points, 3,703-point k-mesh for the density of states): 13 s on 16 vCPUs (Intel Xeon)."]}}